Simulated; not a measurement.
{"material": "TiSe on 4H-SiC(0001)", "family": "contacts to silicon carbide", "design": {"semiconductor": "4H-SiC", "face": "(0001)", "contact": "TiSe"}, "name": "TiSe on 4H-SiC(0001)", "semiconductor": "4H-SiC", "semiconductor_face": "(0001)", "contact": "TiSe", "contact_structure": "relaxed from COD 1538229", "contact_space_group": "Pnma", "spin": "none, so any magnetic order is left out", "terminating_element": null, "segregated_element": null, "method": "Periodic cells of alternating semiconductor and contact, each with two interfaces and its own orientation of the contact, which takes the strain. The learned potential PET-MAD chose each cell's endings and arrangement. Our DFT code then relaxed all but the semiconductor's middle in r²SCAN (PAW, 480 eV). A barrier joins r²SCAN's Fermi level to the bulk's HSE06 band edges through the electrostatic potential in that middle, with spin–orbit coupling in the valence edge. It is the named face's, and the interface energy is the mean of that face's and the opposite one's. The interface energy is against the bulk semiconductor and the strained contact, whose strain energy is the learned potential's, at the chemical potentials given, which are in the middle of any range that is left free, and against the pure element for any added atoms. That with no reservoir has each cell at the potentials that favour it least, of those that the two crystals allow. A relaxation has settled once its forces are under 0.12 eV/Å and the next step promises under 0.03 eV, or once they are under 0.35 eV/Å and two steps have gained under 0.03 eV.", "check_against_measurements": {"summary": "This method failed its comparison with measurements on such contacts. Against 8 published barriers of cleanly laid or reacted contacts on bare 6H-SiC, it was 0.39 eV off (root mean square), and 0.18 eV too high on average. Seven more, on oxygen-covered 3C-SiC, were 0.71 eV too low. Over all 15, the difference between two contacts was 0.51 eV off, which is worse than the 0.41 eV of predicting none, and had the right sign in only 12 of 23 pairs that differ by 0.2 eV or more. Most compounds, and interface energies, are unchecked. The calculated gaps are 0.11 to 0.14 eV under the measured ones in Hara's thesis (Kyoto University). So these values are this method's, and aren't known to be a real contact's.", "properties": {}}, "notes": ["with one cell, the barrier is that of the arrangement found, and another search could give a different one", "on this polar face the barrier is rough, as the potential's slope in the semiconductor's middle is followed in a straight line to the face", "every interface is clean and at 0 K; the search lets the outer 3 to 4 Å of each crystal mix, which for a reactive metal can take up most or all of the contact, as that may be only 11 Å thick", "the search is short and can miss the lowest arrangement, and the barriers have no image lowering or band bending", "the k-mesh is shifted to leave out the zone's centre, so states at a band's very edge aren't sampled; a negative barrier means that the Fermi level lies in the band, and its size is rough", "VASP supplied the band edges' small steps from the k-mesh to the true extrema, and the spin–orbit shift", "the search could add or remove outer atoms, so the element that meets the contact needn't be the one that usually ends this face"], "electron_barrier_eV": 0.44, "hole_barrier_eV": 2.7, "hse06_band_gap_eV": 3.14, "interface_energy_J_per_m2": 1.87, "interface_energy_with_no_reservoir_J_per_m2": 2.17, "values_are": "means over the cells", "cells_without_a_result": 0, "barrier_standard_error_eV": 0.27, "barrier_standard_error_is": "from the 0.27 eV by which such a contact's cells usually scatter", "chemical_potentials_against_the_elements_eV": {"Si": -0.36, "C": -0.36, "Ti": -1.27, "Se": -1.27}, "cells": [{"contact_face": "(100)", "contact_strains_percent": [2.1, -1.4], "area_angstrom2": 65.5, "formula": "C72Se30Si72Ti28", "electron_barrier_eV": 0.44, "hole_barrier_eV": 2.7, "interface_energy_J_per_m2": 1.87, "rough_electron_barrier_at_the_opposite_face_eV": 1.42, "k_mesh": [4, 4, 1], "largest_force_eV_per_angstrom": 0.073, "relaxation_settled": true, "thickest_mixed_layer_angstrom": 0.0, "contact_atoms": 58, "contact_atoms_over_3.6_angstrom_from_the_semiconductors": 40, "structure_from_the_learned_potential": {"lattice_angstrom": [[6.152, 0.0, 0.0], [0.0, 10.655, 0.0], [1.815, 2.634, 38.969]], "species": ["Ti", "Ti", "Ti", "Se", "Se", "Se", "Se", "Se", "Se", "Ti", "Ti", "Ti", "Ti", "C", "C", "C", "C", "C", "C", "C", "C", "Si", "Si", "Si", "Si", "Si", "Si", "Si", "Si", "C", "C", "C", "C", "C", "C", "C", "C", "Si", "Si", "Si", "Si", "Si", "Si", "Si", "Si", "C", "C", "C", "C", "C", "C", "C", "C", "Si", "Si", "Si", "Si", "Si", "Si", "Si", "Si", "C", "C", "C", "C", "C", "C", "C", "C", "Si", "Si", "Si", "Si", "Si", "Si", "Si", "Si", "C", "C", "C", "C", "C", "C", "C", "C", "Si", "Si", "Si", "Si", "Si", "Si", "Si", "Si", "C", "C", "C", "C", "C", "C", "C", "C", "Si", "Si", "Si", "Si", "Si", "Si", "Si", "Si", "C", "C", "C", "C", "C", "C", "C", "C", "Si", "Si", "Si", "Si", "Si", "Si", "Si", "Si", "C", "C", "C", "C", "C", "C", "C", "C", "Si", "Si", "Si", "Si", "Si", "Si", "Si", "Si", "C", "C", "C", "C", "C", "C", "C", "C", "Si", "Si", "Si", "Si", "Si", "Si", "Si", "Si", "Se", "Se", "Se", "Se", "Se", "Se", "Ti", "Ti", "Ti", "Ti", "Ti", "Ti", "Se", "Se", "Se", "Se", "Se", "Se", "Ti", "Ti", "Ti", "Ti", "Ti", "Ti", "Se", "Se", "Se", "Se", "Se", "Se", "Ti", "Ti", "Ti", "Ti", "Ti", "Ti", "Se", "Se", "Se", "Se", "Se", "Se", "Ti", "Ti", "Ti"], "cartesian_positions_angstrom": [[3.21, 1.862, -15.074], [3.164, 5.325, -15.084], [3.212, 8.924, -15.04], [0.846, 1.915, -13.861], [0.789, 5.309, -13.865], [0.95, 9.015, -13.547], [3.853, 3.6, -13.349], [3.953, 0.074, -13.378], [3.866, 7.068, -13.374], [6.095, 3.515, -11.88], [3.039, 8.85, -11.787], [1.801, 6.183, -11.759], [1.355, 0.672, -11.755], [0.053, 5.297, -10.492], [1.505, 2.612, -10.461], [4.698, 2.712, -10.409], [2.998, 10.625, -10.398], [4.544, 8.071, -10.383], [1.569, 7.933, -10.395], [3.048, 5.359, -10.36], [0.031, 0.013, -10.355], [3.135, 1.804, -9.878], [6.077, 7.131, -9.877], [4.598, 4.488, -9.811], [4.626, 9.817, -9.784], [1.563, 4.379, -9.752], [6.133, 1.777, -9.693], [1.505, 9.696, -9.683], [3.121, 7.114, -9.655], [3.083, 1.779, -7.935], [6.141, 7.096, -7.932], [4.623, 4.449, -7.9], [4.603, 9.782, -7.876], [1.537, 4.423, -7.876], [0.005, 1.772, -7.832], [1.53, 9.746, -7.829], [3.075, 7.1, -7.808], [3.087, 3.545, -7.261], [1.52, 6.21, -7.251], [1.555, 0.89, -7.246], [6.131, 8.865, -7.244], [4.605, 0.892, -7.239], [4.625, 6.209, -7.236], [6.147, 3.554, -7.237], [3.084, 8.882, -7.214], [3.078, 8.881, -5.336], [-0.006, 8.873, -5.352], [4.611, 0.889, -5.349], [3.08, 3.55, -5.364], [1.546, 0.889, -5.355], [-0.0, 3.554, -5.351], [4.618, 6.212, -5.348], [1.53, 6.214, -5.357], [4.614, 9.767, -4.719], [1.536, 9.766, -4.724], [0.002, 1.776, -4.727], [4.614, 4.437, -4.723], [3.078, 1.777, -4.722], [1.539, 4.438, -4.728], [-0.002, 7.1, -4.719], [3.074, 7.1, -4.726], [4.614, 9.767, -2.836], [1.538, 9.767, -2.836], [0.0, 1.776, -2.836], [4.614, 4.44, -2.836], [3.076, 1.776, -2.836], [1.538, 4.44, -2.836], [0.0, 7.103, -2.836], [3.076, 7.103, -2.836], [0.0, 0.0, -2.205], [3.076, 0.0, -2.205], [1.538, 2.664, -2.205], [0.0, 5.327, -2.205], [4.614, 2.664, -2.205], [3.076, 5.327, -2.205], [1.538, 7.991, -2.205], [4.614, 7.991, -2.205], [0.0, 0.0, -0.312], [3.076, 0.0, -0.312], [1.538, 2.664, -0.312], [0.0, 5.327, -0.312], [4.614, 2.664, -0.312], [3.076, 5.327, -0.312], [1.538, 7.991, -0.312], [4.614, 7.991, -0.312], [4.614, 9.767, 0.312], [1.538, 9.767, 0.312], [0.0, 1.776, 0.312], [4.614, 4.44, 0.312], [3.076, 1.776, 0.312], [1.538, 4.44, 0.312], [0.0, 7.103, 0.312], [3.076, 7.103, 0.312], [4.614, 9.767, 2.199], [1.538, 9.767, 2.199], [0.0, 1.776, 2.199], [4.614, 4.44, 2.199], [3.076, 1.776, 2.199], [1.538, 4.44, 2.199], [0.0, 7.103, 2.199], [3.076, 7.103, 2.199], [3.076, 8.879, 2.83], [0.0, 8.879, 2.83], [4.614, 0.888, 2.83], [3.076, 3.552, 2.83], [1.538, 0.888, 2.83], [0.0, 3.552, 2.83], [4.614, 6.215, 2.83], [1.538, 6.215, 2.83], [3.078, 8.888, 4.737], [0.003, 8.878, 4.737], [4.615, 0.888, 4.738], [3.077, 3.547, 4.734], [1.535, 0.889, 4.737], [0.003, 3.552, 4.732], [4.61, 6.217, 4.734], [1.539, 6.218, 4.736], [4.62, 9.768, 5.349], [1.537, 9.769, 5.348], [-0.002, 1.778, 5.344], [4.616, 4.438, 5.333], [3.074, 1.77, 5.345], [1.542, 4.44, 5.336], [-0.002, 7.101, 5.341], [3.075, 7.114, 5.34], [4.617, 4.438, 7.236], [1.534, 9.772, 7.257], [1.549, 4.44, 7.245], [3.071, 7.125, 7.25], [6.146, 7.095, 7.252], [6.143, 1.788, 7.257], [3.07, 1.761, 7.26], [4.632, 9.772, 7.265], [3.093, 5.345, 7.83], [1.535, 2.662, 7.844], [0.002, 5.314, 7.853], [4.621, 7.996, 7.858], [4.597, 2.671, 7.86], [3.08, 10.629, 7.875], [1.515, 8.002, 7.868], [0.016, 0.02, 7.888], [3.113, 5.376, 9.728], [3.086, 10.593, 9.791], [0.016, 5.278, 9.78], [1.477, 8.003, 9.785], [1.531, 2.664, 9.784], [4.56, 2.681, 9.788], [4.63, 7.994, 9.812], [0.036, 0.053, 9.819], [3.044, 7.154, 10.292], [1.61, 4.451, 10.29], [3.05, 1.716, 10.309], [4.676, 9.782, 10.368], [6.131, 7.035, 10.38], [6.11, 1.849, 10.386], [4.597, 4.453, 10.469], [1.532, 9.761, 10.579], [2.389, 4.425, 12.529], [2.766, 7.702, 12.57], [2.697, 1.174, 12.588], [5.281, 9.775, 12.709], [5.844, 6.386, 12.716], [5.855, 2.549, 12.715], [1.541, 9.736, 13.289], [4.451, 4.456, 14.041], [1.885, 6.1, 14.239], [1.872, 2.804, 14.253], [4.522, 1.087, 14.264], [4.528, 7.828, 14.274], [0.668, 8.059, 15.581], [0.659, 0.848, 15.576], [0.52, 4.461, 15.668], [3.654, 9.788, 15.905], [3.707, 2.748, 15.996], [3.701, 6.166, 16.004], [1.336, 9.785, 17.346], [1.288, 2.64, 17.356], [1.287, 6.273, 17.366], [5.024, 0.878, 17.38], [4.993, 4.456, 17.503], [5.022, 8.038, 17.383], [2.655, 0.904, 18.791], [2.607, 4.457, 18.822], [2.648, 8.014, 18.804], [5.725, 9.789, 19.19], [5.716, 2.647, 19.211], [5.706, 6.264, 19.216], [1.953, 9.796, 20.585], [1.959, 2.661, 20.586], [1.926, 6.252, 20.581], [4.37, 0.889, 20.652], [4.369, 4.438, 20.646], [4.365, 8.041, 20.665], [0.623, 0.905, 22.062], [0.601, 4.431, 22.022], [0.6, 8.052, 22.059], [3.675, 9.804, 22.442], [3.706, 2.674, 22.417], [3.69, 6.227, 22.374], [1.365, 9.873, 23.865], [1.392, 2.639, 23.82], [1.213, 6.215, 23.776]]}, "structure_relaxed_in_r2scan": {"lattice_angstrom": [[6.152, 0.0, 0.0], [0.0, 10.655, 0.0], [1.819, 2.618, 38.958]], "species": ["Ti", "Ti", "Ti", "Se", "Se", "Se", "Se", "Se", "Se", "Ti", "Ti", "Ti", "Ti", "C", "C", "C", "C", "C", "C", "C", "C", "Si", "Si", "Si", "Si", "Si", "Si", "Si", "Si", "C", "C", "C", "C", "C", "C", "C", "C", "Si", "Si", "Si", "Si", "Si", "Si", "Si", "Si", "C", "C", "C", "C", "C", "C", "C", "C", "Si", "Si", "Si", "Si", "Si", "Si", "Si", "Si", "C", "C", "C", "C", "C", "C", "C", "C", "Si", "Si", "Si", "Si", "Si", "Si", "Si", "Si", "C", "C", "C", "C", "C", "C", "C", "C", "Si", "Si", "Si", "Si", "Si", "Si", "Si", "Si", "C", "C", "C", "C", "C", "C", "C", "C", "Si", "Si", "Si", "Si", "Si", "Si", "Si", "Si", "C", "C", "C", "C", "C", "C", "C", "C", "Si", "Si", "Si", "Si", "Si", "Si", "Si", "Si", "C", "C", "C", "C", "C", "C", "C", "C", "Si", "Si", "Si", "Si", "Si", "Si", "Si", "Si", "C", "C", "C", "C", "C", "C", "C", "C", "Si", "Si", "Si", "Si", "Si", "Si", "Si", "Si", "Se", "Se", "Se", "Se", "Se", "Se", "Ti", "Ti", "Ti", "Ti", "Ti", "Ti", "Se", "Se", "Se", "Se", "Se", "Se", "Ti", "Ti", "Ti", "Ti", "Ti", "Ti", "Se", "Se", "Se", "Se", "Se", "Se", "Ti", "Ti", "Ti", "Ti", "Ti", "Ti", "Se", "Se", "Se", "Se", "Se", "Se", "Ti", "Ti", "Ti"], "cartesian_positions_angstrom": [[3.2, 1.845, -15.07], [3.158, 5.347, -15.08], [3.184, 8.909, -15.026], [0.821, 1.908, -13.847], [0.797, 5.294, -13.85], [0.914, 8.988, -13.53], [3.879, 3.606, -13.37], [3.905, 0.073, -13.377], [3.856, 7.073, -13.367], [6.092, 3.47, -11.826], [2.985, 8.847, -11.815], [1.802, 6.212, -11.757], [1.364, 0.587, -11.793], [0.041, 5.284, -10.476], [1.505, 2.635, -10.462], [4.685, 2.696, -10.409], [3.01, 10.623, -10.366], [4.564, 8.053, -10.371], [1.576, 7.948, -10.374], [3.05, 5.363, -10.364], [0.032, 0.001, -10.355], [3.113, 1.781, -9.893], [6.094, 7.124, -9.885], [4.596, 4.482, -9.808], [4.623, 9.791, -9.792], [1.563, 4.388, -9.756], [6.138, 1.757, -9.71], [1.516, 9.697, -9.685], [3.138, 7.114, -9.665], [3.081, 1.783, -7.934], [6.144, 7.093, -7.927], [4.62, 4.449, -7.894], [4.608, 9.783, -7.872], [1.535, 4.426, -7.871], [0.007, 1.776, -7.838], [1.531, 9.748, -7.823], [3.076, 7.103, -7.809], [3.085, 3.543, -7.268], [1.521, 6.213, -7.257], [1.556, 0.89, -7.254], [6.132, 8.864, -7.25], [4.603, 0.891, -7.252], [4.626, 6.211, -7.242], [6.146, 3.553, -7.245], [3.085, 8.886, -7.222], [3.079, 8.878, -5.333], [-0.006, 8.87, -5.347], [4.611, 0.889, -5.349], [3.079, 3.548, -5.36], [1.544, 0.887, -5.352], [-0.002, 3.552, -5.348], [4.618, 6.21, -5.344], [1.532, 6.211, -5.352], [4.614, 9.768, -4.726], [1.536, 9.765, -4.73], [0.001, 1.775, -4.733], [4.614, 4.437, -4.729], [3.078, 1.776, -4.728], [1.538, 4.438, -4.733], [-0.001, 7.1, -4.725], [3.076, 7.099, -4.731], [4.614, 9.767, -2.836], [1.538, 9.767, -2.836], [0.0, 1.776, -2.836], [4.614, 4.44, -2.836], [3.076, 1.776, -2.836], [1.538, 4.44, -2.836], [0.0, 7.103, -2.836], [3.076, 7.103, -2.836], [0.0, 0.0, -2.205], [3.076, 0.0, -2.205], [1.538, 2.664, -2.205], [0.0, 5.327, -2.205], [4.614, 2.664, -2.205], [3.076, 5.327, -2.205], [1.538, 7.991, -2.205], [4.614, 7.991, -2.205], [0.0, 0.0, -0.312], [3.076, 0.0, -0.312], [1.538, 2.664, -0.312], [0.0, 5.327, -0.312], [4.614, 2.664, -0.312], [3.076, 5.327, -0.312], [1.538, 7.991, -0.312], [4.614, 7.991, -0.312], [4.614, 9.767, 0.312], [1.538, 9.767, 0.312], [0.0, 1.776, 0.312], [4.614, 4.44, 0.312], [3.076, 1.776, 0.312], [1.538, 4.44, 0.312], [0.0, 7.103, 0.312], [3.076, 7.103, 0.312], [4.614, 9.767, 2.199], [1.538, 9.767, 2.199], [0.0, 1.776, 2.199], [4.614, 4.44, 2.199], [3.076, 1.776, 2.199], [1.538, 4.44, 2.199], [0.0, 7.103, 2.199], [3.076, 7.103, 2.199], [3.076, 8.879, 2.83], [0.0, 8.879, 2.83], [4.614, 0.888, 2.83], [3.076, 3.552, 2.83], [1.538, 0.888, 2.83], [0.0, 3.552, 2.83], [4.614, 6.215, 2.83], [1.538, 6.215, 2.83], [3.079, 8.88, 4.728], [0.002, 8.876, 4.727], [4.616, 0.887, 4.73], [3.08, 3.548, 4.73], [1.538, 0.886, 4.73], [0.004, 3.553, 4.729], [4.614, 6.216, 4.728], [1.54, 6.214, 4.73], [4.62, 9.767, 5.349], [1.539, 9.766, 5.348], [0.001, 1.779, 5.35], [4.618, 4.441, 5.347], [3.077, 1.774, 5.352], [1.544, 4.44, 5.35], [0.001, 7.101, 5.348], [3.077, 7.107, 5.35], [4.622, 4.441, 7.238], [1.538, 9.768, 7.238], [1.551, 4.441, 7.248], [3.076, 7.113, 7.248], [6.151, 7.096, 7.243], [6.149, 1.785, 7.246], [3.079, 1.769, 7.252], [4.629, 9.77, 7.244], [3.099, 5.336, 7.869], [1.539, 2.664, 7.859], [0.005, 5.317, 7.878], [4.623, 7.997, 7.858], [4.608, 2.678, 7.882], [3.079, 10.635, 7.872], [1.523, 8.002, 7.874], [0.016, 0.014, 7.882], [3.121, 5.353, 9.767], [3.082, 10.615, 9.768], [0.012, 5.298, 9.785], [1.5, 8.008, 9.773], [1.538, 2.667, 9.777], [4.586, 2.689, 9.79], [4.626, 7.995, 9.778], [0.026, 0.036, 9.787], [3.052, 7.139, 10.302], [1.593, 4.454, 10.321], [3.07, 1.733, 10.308], [4.658, 9.781, 10.349], [6.142, 7.06, 10.366], [6.121, 1.819, 10.375], [4.626, 4.449, 10.587], [1.533, 9.771, 10.572], [2.282, 4.409, 12.598], [2.767, 7.754, 12.566], [2.722, 1.147, 12.571], [5.322, 9.76, 12.674], [5.837, 6.497, 12.714], [5.842, 2.418, 12.724], [1.562, 9.769, 13.295], [4.588, 4.466, 13.448], [1.828, 6.228, 14.259], [1.803, 2.635, 14.272], [4.473, 0.881, 14.303], [4.494, 7.998, 14.3], [0.646, 8.079, 15.616], [0.627, 0.784, 15.616], [0.51, 4.447, 15.614], [3.629, 9.766, 15.992], [3.735, 2.733, 15.898], [3.743, 6.142, 15.89], [1.297, 9.761, 17.416], [1.295, 2.669, 17.327], [1.301, 6.206, 17.332], [4.994, 0.861, 17.406], [4.998, 4.439, 17.47], [5.008, 8.02, 17.408], [2.635, 0.901, 18.795], [2.63, 4.436, 18.797], [2.637, 7.977, 18.806], [5.687, 9.774, 19.21], [5.714, 2.643, 19.184], [5.714, 6.233, 19.191], [1.947, 9.777, 20.577], [1.957, 2.649, 20.585], [1.937, 6.212, 20.583], [4.349, 0.89, 20.651], [4.361, 4.417, 20.64], [4.348, 8.015, 20.661], [0.619, 0.891, 22.08], [0.606, 4.405, 22.028], [0.605, 8.03, 22.052], [3.672, 9.788, 22.418], [3.706, 2.658, 22.411], [3.714, 6.206, 22.364], [1.361, 9.832, 23.879], [1.378, 2.636, 23.843], [1.252, 6.204, 23.762]]}}], "notes_on_the_results": {"notes": ["the search could add or remove atoms at the chemical potentials given, as if from a reservoir, and the interface energy includes what that gained; had the two crystals been their only source, with pure elements left over, the same cells would give 2.17 J/m², or less if those elements reacted in turn"]}, "run_times": ["structure search with the learned potential PET-MAD, 2 runs (187 to 202 atoms): 1,048 to 1,073 s each on 16 vCPUs (AMD EPYC).", "r²SCAN relaxation in our DFT code (202 atoms): 322 s on 16 vCPUs (AMD EPYC).", "r²SCAN single point in our DFT code (202 atoms): 1,553 s on 16 vCPUs (AMD EPYC)."]}